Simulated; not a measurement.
{"formula": "BaIrAs", "space_group": "P2_13", "property": "optical response and colour of a metal", "method": {"name": "r²SCAN+rVV10", "program": "dft", "known_error": "In our tests on 21 metals, its reflectance near 633 nm missed the measured one by 4 percentage points in the median, but by 19 to 28 in copper, TiN and AuAl₂, and in an earlier test by 38 in VN."}, "notes": ["The spectrum is that of independent particles, without local fields or spin–orbit coupling. The free electrons' damping isn't calculated, but taken as 0.1 eV. The transitions between bands are smeared by 0.1 eV, and their lifetimes, which would smooth peaks and dips, are left out.", "A reflectance is a flat surface's at normal incidence, and the colour is that of its mirror reflection in daylight. They and ε are means over polarisations. The film is free-standing and has that mean ε, and the sunlight is AM1.5G. The sphere is far smaller than the wavelength, and a value for a range is a mean over photon energy. The dip is the lowest clear local minimum from 390 to 750 nm, and its place is only rough.", "The lowest plasmon is taken as the first energy at which ε₁ rises through zero with an ε₂ under 2, or under 5 if that zero is sharp. The strongest peak of energy loss can lie far higher. Over 8 eV ε₁ often grazes zero, so the plasmon can be many eV wide, and another zero could have counted. Its energy hasn't been tested against measurement."], "structure": {"cell": {"a": 6.666}, "sites": [["Ba", "4a", 0.1166, 0.1166, 0.1166], ["Ir", "4a", 0.8433, 0.8433, 0.8433], ["As", "4a", 0.4067, 0.4067, 0.4067]], "relaxed_in": "r²SCAN+rVV10", "starting_structure": "a calculated one, made by putting other elements into a structure from the Materials Project or the Crystallography Open Database and relaxing it with the learned potential PET-OMat"}, "values": {"unscreened_plasma_energy_of_free_electrons_eV": 2.4, "lowest_plasmon_eV": 12.19, "interband_onset_eV": null, "reflectance_percent": {"450 nm": 44, "550 nm": 47, "633 nm": 40, "650 nm": 39}, "permittivity_at_633_nm": {"ε1": 9.8, "ε2": 12}, "dip_in_reflectance": {"wavelength_nm": 700, "reflectance_percent": 38}, "interband_ε2": {"0.5 eV": 20, "0.75 eV": 19, "1 eV": 20, "1.25 eV": 20, "1.5 eV": 16, "2 eV": 12, "3 eV": 12, "5 eV": 5.4}, "colour_CIELAB": {"L*": 74, "a*": -9, "b*": 0, "C*": 9}, "sunlight_absorbed_by_an_opaque_piece_percent": 54, "daylight_through_a_10_nm_film_percent": 26, "absorption_of_a_small_sphere_in_water_um2_per_um3": {"400 to 700 nm": 15, "700 to 1350 nm": 6.6}, "mean_interband_ε2_from_800_to_2500_nm": 19}, "ground_state": {"method": "r²SCAN+rVV10", "program": "dft", "energy_above_hull_meV_per_atom": 0, "magnetic_order": "none"}, "notes_on_the_results": {"notes": ["The mean ε₁ first rises through zero at 0.51 eV, but with an ε₂ of 24 that is too damped to count as a plasmon. The lowest zero that is sharp, or has little loss, is the plasmon at 12.19 eV.", "Up to 8 eV, the mean ε₂ of the transitions between bands has a local peak of 21 at 2.4 eV. It is already over 1 at 0.3 eV, the lowest energy that is looked at, so no onset is given. A clear window, in which it stays under 1 just above the plasmon, is looked for only where the plasmon lies under 5 eV.", "Between 0.5 and 5 eV, a small sphere of it in water absorbs with its most prominent peak at 1.63 eV, where its cross-section for each volume is 10 μm² per μm³ and ε is 4.3 + 12i. By 5 eV that cross-section has risen further, to 49. The sphere's plasmon needs ε₁ near −3.5 and a small ε₂."]}, "run_times": {"this_property": ["r²SCAN+rVV10 single point with independent-particle optics (12 atoms, 250 k-points, 208 bands, k·p interpolation between the k-points): 2.6 min on 4 vCPUs (AMD EPYC)."]}}